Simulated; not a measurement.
{"series": "one dangling bond's passivants (at H122, a dangling bond on Si, backed by two Si and one Ge) in a stack of nitrided SiO₂ on strained Si₀.₇₅Ge₀.₂₅(110), by the passivant", "what_changes": "the passivant", "about": "These values are gathered from the members' own records, and the series may have further members that aren't given here. A pair of members is compared in the methods that have both. The methods disagree on it if two put it in opposite orders, each by more than any stated margin, and it's otherwise too close to tell if one is within that margin. Signs are counted likewise. A percentage is null where the mean size is within the margin. Agreement between methods doesn't show that they're right.", "quantities": [{"quantity": "the binding energy against the free atoms or radicals, in eV, with the Fermi level at mid-gap in Si₀.₇₅Ge₀.₂₅", "methods_and_checks": ["Plane-wave PAW DFT, with waves that fade out about a cutoff of 510 eV and end at 561, the one k-point (¼, ¼, ¼) and 0.01 eV of Gaussian smearing. The meta-GGA r²SCAN and the screened hybrid HSE06 each relaxed all the atoms, at a fixed lattice. The learned potential PET-MAD proposed the forms. Each defect is in its lowest held charge, and a group such as OH is whole unless a note says otherwise. A layer's band edges are calculated apart, in the same functional on a k-mesh, and lined up by the potential at its inner atoms. They are the bulk material's, and lack a thin layer's confinement, though a monolayer's are those of the lone sheet. A crystal's have r²SCAN's shift from spin–orbit coupling, which nothing else has, and a glass's lie in the tails of its bands. Against 10 measured activation energies of H₂'s reaction with dangling bonds and of the H's loss, with zero-point terms, HSE06 was 0.35 eV off on average (16% of their size). That missed our marks, but beat predicting no change between like cases. The others' mean misses were: HISS 0.36 eV (17%), r²SCAN 0.39 eV (18%). At the Si and Ge of a channel, its barriers counted from H₂ in the gas were on average 0.33 eV too low (21%), and its energies to free an H atom 0.48 eV too high (18%). Some of the measured barriers count from H₂ dissolved in the oxide, which could move that first error by 0.1 eV (6%) either way. Those are all in Si, SiGe, SiC or SiO₂, and no other material's, passivant's or step's energy was checked. r²SCAN's anharmonic X–H stretches were on average 2.6% from 12 measured ones, some of them on free surfaces. That failed our check, as it did no better between like cases than predicting no change. Against 10 measured levels of dangling bonds at Si and SiC under SiO₂, HSE06 was 0.58 eV off on average (28% of the gap). That failed our check, as it did no better between like cases than predicting no change. On Si its +1/0 levels were on average 0.31 eV too low (28%), and its 0/−1 levels 0.13 eV too high (12%). On SiC those of a C adatom over a second-layer C, which may not be the measured centre, were 2.01 eV too high (62%). Against 46 measured levels of main-group defects in bulk crystals, placed in the middle of such stacks' channels, HSE06 gave a value for 43, and was 0.13 eV off on average (7% of the gap). That missed our marks, but beat predicting no change between like cases. Against 24 measured levels of transition metals placed likewise, HSE06 was 0.18 eV off on average (13% of the gap). That passed our check. Against 9 measured levels in insulators, which are less surely assigned, HSE06 gave a value for 7, and was 0.54 eV off on average (8% of the insulator's calculated gap), mostly too low. That missed our marks, but beat predicting no change between like cases. Against 36 measured valence offsets at insulators, HSE06 was 0.73 eV off on average (36% of their size), mostly too low. That missed our marks, but beat predicting no change between like cases. HSE06's isotropic hyperfine couplings were a median of 22% from 9 measured ones. That missed our marks, but beat predicting no change between like cases."], "members": [{"member": "F", "note": "The stack was built round an H atom at this site, so a larger passivant may have less room than one that was there as the insulator grew.", "HSE06": 5.6, "HISS": 5.71, "r²SCAN": 5.73}, {"member": "H", "HSE06": 3.43, "HISS": 3.49, "r²SCAN": 3.43}], "agreement": {"margin": 0.05, "all methods": {"on_each_member's_sign": {"agree": 2, "disagree": 0}, "on_each_pair's_order": {"agree": 1, "disagree": 0}}, "HISS against HSE06": {"on_each_member's_sign": {"agree": 2, "disagree": 0}, "on_each_pair's_order": {"agree": 1, "disagree": 0}, "mean_difference": 0.085, "mean_absolute_difference_as_percent_of_the_mean_size": 1.9, "mean_absolute_difference_in_changes_between_members_as_percent_of_their_mean_size": 2.3}, "r²SCAN against HSE06": {"on_each_member's_sign": {"agree": 2, "disagree": 0}, "on_each_pair's_order": {"agree": 1, "disagree": 0}, "mean_difference": 0.065, "mean_absolute_difference_as_percent_of_the_mean_size": 1.4, "mean_absolute_difference_in_changes_between_members_as_percent_of_their_mean_size": 6.0}}}, {"quantity": "the energy that passivation takes up, in eV, with atoms exchanged with their elements and the Fermi level at mid-gap in Si₀.₇₅Ge₀.₂₅", "methods_and_checks": ["Plane-wave PAW DFT, with waves that fade out about a cutoff of 510 eV and end at 561, the one k-point (¼, ¼, ¼) and 0.01 eV of Gaussian smearing. The meta-GGA r²SCAN and the screened hybrid HSE06 each relaxed all the atoms, at a fixed lattice. The learned potential PET-MAD proposed the forms. Each defect is in its lowest held charge, and a group such as OH is whole unless a note says otherwise. A layer's band edges are calculated apart, in the same functional on a k-mesh, and lined up by the potential at its inner atoms. They are the bulk material's, and lack a thin layer's confinement, though a monolayer's are those of the lone sheet. A crystal's have r²SCAN's shift from spin–orbit coupling, which nothing else has, and a glass's lie in the tails of its bands. Against 10 measured activation energies of H₂'s reaction with dangling bonds and of the H's loss, with zero-point terms, HSE06 was 0.35 eV off on average (16% of their size). That missed our marks, but beat predicting no change between like cases. The others' mean misses were: HISS 0.36 eV (17%), r²SCAN 0.39 eV (18%). At the Si and Ge of a channel, its barriers counted from H₂ in the gas were on average 0.33 eV too low (21%), and its energies to free an H atom 0.48 eV too high (18%). Some of the measured barriers count from H₂ dissolved in the oxide, which could move that first error by 0.1 eV (6%) either way. Those are all in Si, SiGe, SiC or SiO₂, and no other material's, passivant's or step's energy was checked. r²SCAN's anharmonic X–H stretches were on average 2.6% from 12 measured ones, some of them on free surfaces. That failed our check, as it did no better between like cases than predicting no change. Against 10 measured levels of dangling bonds at Si and SiC under SiO₂, HSE06 was 0.58 eV off on average (28% of the gap). That failed our check, as it did no better between like cases than predicting no change. On Si its +1/0 levels were on average 0.31 eV too low (28%), and its 0/−1 levels 0.13 eV too high (12%). On SiC those of a C adatom over a second-layer C, which may not be the measured centre, were 2.01 eV too high (62%). Against 46 measured levels of main-group defects in bulk crystals, placed in the middle of such stacks' channels, HSE06 gave a value for 43, and was 0.13 eV off on average (7% of the gap). That missed our marks, but beat predicting no change between like cases. Against 24 measured levels of transition metals placed likewise, HSE06 was 0.18 eV off on average (13% of the gap). That passed our check. Against 9 measured levels in insulators, which are less surely assigned, HSE06 gave a value for 7, and was 0.54 eV off on average (8% of the insulator's calculated gap), mostly too low. That missed our marks, but beat predicting no change between like cases. Against 36 measured valence offsets at insulators, HSE06 was 0.73 eV off on average (36% of their size), mostly too low. That missed our marks, but beat predicting no change between like cases. HSE06's isotropic hyperfine couplings were a median of 22% from 9 measured ones. That missed our marks, but beat predicting no change between like cases."], "members": [{"member": "F", "note": "The stack was built round an H atom at this site, so a larger passivant may have less room than one that was there as the insulator grew.", "HSE06": -4.82, "HISS": -5.06, "r²SCAN": -4.88}, {"member": "H", "HSE06": -1.16, "HISS": -1.23, "r²SCAN": -1.1}], "agreement": {"margin": 0.05, "all methods": {"on_each_member's_sign": {"agree": 2, "disagree": 0}, "on_each_pair's_order": {"agree": 1, "disagree": 0}}, "HISS against HSE06": {"on_each_member's_sign": {"agree": 2, "disagree": 0}, "on_each_pair's_order": {"agree": 1, "disagree": 0}, "mean_difference": -0.155, "mean_absolute_difference_as_percent_of_the_mean_size": 5.2, "mean_absolute_difference_in_changes_between_members_as_percent_of_their_mean_size": 4.6}, "r²SCAN against HSE06": {"on_each_member's_sign": {"agree": 2, "disagree": 0}, "on_each_pair's_order": {"agree": 1, "disagree": 0}, "mean_difference": 0.0, "mean_absolute_difference_as_percent_of_the_mean_size": 2.0, "mean_absolute_difference_in_changes_between_members_as_percent_of_their_mean_size": 3.3}}}]}